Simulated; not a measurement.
{"formula": "La2Sc2CSb2", "space_group": "I4/mmm", "property": "magnetic ground state among collinear orders", "method": {"name": "r²SCAN", "program": "dft", "known_error": "On metals with no moment on V to Ni or in an f shell in our tests, it told rightly whether a magnet has a net moment or is an antiferromagnet in 4 of 7, gave moments to 7 of 18 that have no magnetic order, and made weak magnets' moments several times too large. Its competing phases and elements may have used one too. Put on one zero, their energies agreed within 0.13 meV per atom in nine of ten, but about one magnetic run in fifty ended in another state."}, "notes": ["The moments are spins alone, and a site's is that within a sphere whose radius is about 0.4 of its atom's shortest bond.", "The values with spin–orbit coupling rest on a further run, with no atom moved and the spins started along c. All the others leave it out.", "The polarisation is averaged over about 0.1 eV."], "caution": "Some of these results are doubtful; see the notes after them.", "structure": {"cell": {"a": 4.594, "c": 16.526}, "sites": [["La", "4e", 0, 0, 0.1628], ["Sc", "4c", 0, 0.5, 0], ["C", "2a", 0, 0, 0], ["Sb", "4e", 0, 0, 0.3718]], "relaxed_in": "r²SCAN", "starting_structure": "a calculated one from the Alexandria database"}, "values": {"magnetic_order": "ferromagnetic", "kind_of_order_is_decided_in_this_method": false, "net_moment_μB_per_formula_unit": 1.17, "magnetisation_T": 0.078, "site_moments_μB": {"La": 0.09, "Sc": 0.12}, "spin_polarisation_at_fermi_level_percent": 4, "with_spin_orbit": {"net_spin_moment_μB_per_formula_unit": 1.22}, "without_it_on_the_same_k_points": {"net_spin_moment_μB_per_formula_unit": 1.21}, "list_of_orders": [{"order": "parallel spins", "energy_meV_per_magnetic_atom": 0}, {"order": "no moments", "energy_meV_per_magnetic_atom": 6.1}]}, "ground_state": {"method": "r²SCAN", "program": "dft", "energy_above_hull_meV_per_atom": 0}, "notes_on_the_results": {"notes": ["By their coarse meshes of k-points, the list's energies can be several meV off.", "The magnetic order is undecided, since a rougher run with opposed spins, which are slight within the atomic spheres, ended near or below parallel spins and wasn't followed up. The values are for the lowest of the other states. DFT often gives a metal weak moments that the real one lacks, so this one's may not be real.", "No state is clearly lower than this one, of those found from seven collinear starts. The list's distances and energies, per La or Sc atom, are from rougher runs with fewer k-points, on the structure relaxed from parallel spins. With the two compared states relaxed and with the full k-points, the best other state lies 6.6 meV per La or Sc atom higher. One rougher run, whose opposed spins are slight within the atomic spheres, ended 3.9 meV per La or Sc atom above parallel spins, and isn't counted among the other states. So their lead may be smaller."]}}